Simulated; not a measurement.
{"case": "O as an interstitial at the interface of Si₀.₅Ge₀.₅ on Si(001)", "method": "The results below are calculated by density functional theory, and not measured. Each follows the name of its functional. The learned potential PET-MAD relaxed 181 starting structures. From its lowest, the roomiest holes and displacements of the best, r²SCAN in our DFT code (PAW, 500 eV, Gaussian smearing of 0.1 eV) relaxed 34 to 0.02 eV/Å on a shifted 3×3 k-mesh, and gave the listed sites' values on 7×7. The cell keeps the clean superlattice's size. HSE06, also in our DFT code, ran on the whole cell at r²SCAN's structures. Its value is its difference from r²SCAN on 3×3, added to r²SCAN's. Taking that on 2×2 instead moves the energies and shifts that are given by up to 0.01 eV. Band edges are the bulk crystal's in the same functional, placed in the cell by the potential at its atoms. For the lower density, only each region's lowest site, and any undistorted rival of a distorted one, were relaxed again by r²SCAN in a wider cell, with spin where they had it and values on 4×4. The meshes leave a change of under about 0.03 eV between the densities unresolved. A site has spin only where a moment is given. Nothing has spin–orbit coupling.", "check_against_measurements": "Eight partition energies, of B, P and As between Si or Ge and SiGe and of Be and Zn at junctions on GaAs and InP, were compared with values worked out from measured concentrations, after scaling to the measured alloy where that differed. r²SCAN had the preferred side right in all eight and missed them by 0.05 eV (root mean square), and HSE06 by 0.07 eV, against 0.12 eV for guessing no preference. Arsenic was tested only against Ge, and the values on Si are means over two ordered alloys, of which that with 25% Ge gave P no preference. No measurement tested the segregation energies to the interface itself, the shifts, the offsets, any interstitial, any other dopant or host, or any other sort of junction.", "numerical_checks": "In 13 cases at such junctions, r²SCAN single points in VASP came within 0.02 eV of our DFT code's for one segregation energy each and any shift, and a finer k-mesh moved those by up to 0.02 eV. A longer search found no lower site for that energy. In eight more, with Li, Na, Cu, Br, Tl, Pb, Sc and Cd, r²SCAN in VASP came within 0.03 eV.", "limits": "This is one ordered interface at 0 K, with one dopant atom in each cell. It has no steps, dislocations, vacancies, clusters or second phases, which can dominate a real sample, and nothing tests whether so much of the dopant would dissolve.", "interface": "Calculated figures here are r²SCAN's, unless another method is named. The cell is a coherent (001) superlattice of 27 Å of Si and 28 Å of Si₀.₅Ge₀.₅, in the diamond structure, at r²SCAN's lattice constant of Si (a = 5.444 Å). The Si₀.₅Ge₀.₅ is compressed by 1.9% in the plane. The Si₀.₅Ge₀.₅ is an ordered stand-in for the random alloy, in which every atom has two Ge and two Si neighbours. The atoms and the period were relaxed in r²SCAN from the ideal lattice's sites. No intermixed or stepped interface was tried, and there are no dislocations.", "definitions": "The segregation energy is that of the cell with O on the lowest site found at the interface, less that with it on the lowest found in one side's interior, both as an interstitial. It is negative where the dopant prefers the interface, which reaches from about 2.7 Å under the boundary to 2.8 Å over it. The boundary is the height at which Si, below, meets Si₀.₅Ge₀.₅. The energies in sites count from that lowest site at the interface. Every cell is neutral and has one dopant, so in an interior too the dopants form a sheet. Its carriers can pass to the other side, 1 to 2 nm away, so that reference isn't a bulk crystal's at a set Fermi level. The shift is the rise that the dopant gives to the bands of Si₀.₅Ge₀.₅ against those of Si, from the electrostatic potential at each side's deep atoms, followed along its slope to the boundary. Only one of the cell's two interfaces is doped. An offset is the edge of Si₀.₅Ge₀.₅ less that of Si. O was also tried in place of Ge or Si, with DFT only where the potential put that near the lowest. Sites that replace different atoms are compared at the chemical potentials that the crystals Si and SiGe set.", "warnings": ["The alloy is one ordered arrangement. In r²SCAN two such alloys on Si departed from a steady trend with Ge by about 0.1 eV in the conduction offset and 0.06 eV in donors' energies, so smaller values needn't have a random alloy's sign.", "Some of these results are doubtful; see the notes after them."], "dopant_density_in_1e14_per_cm2": 1.69, "segregation_energy_eV": {"from the interior of Si": {"r2SCAN": -0.09, "HSE06": -0.09}, "from the interior of Si₀.₅Ge₀.₅": {"r2SCAN": 0.03, "HSE06": 0.03}}, "band_offset_shift_eV": {"r2SCAN": 0.06, "HSE06": 0.07}, "lowest_site_at_the_interface": {"relaxed_in": "r2SCAN", "place": "the interface", "sort": "as an interstitial", "height_over_the_boundary_A": 0.5, "neighbours": "2 Si at 1.62 to 1.63 Å"}, "partition_energy_eV": {"inside Si₀.₅Ge₀.₅ less inside Si": {"r2SCAN": -0.12, "HSE06": -0.11}}, "band_offsets_eV": {"r2SCAN": {"clean": {"valence": 0.33, "conduction": 0.1}, "doped": {"valence": 0.39, "conduction": 0.16}}, "HSE06": {"clean": {"valence": 0.38, "conduction": 0.08}, "doped": {"valence": 0.45, "conduction": 0.15}}}, "at_a_lower_density_in_r2SCAN": {"dopant_density_in_1e14_per_cm2": 0.84, "segregation_energy_eV": {"from the interior of Si": -0.07, "from the interior of Si₀.₅Ge₀.₅": 0.04}, "band_offset_shift_eV": 0.01, "neighbours_at_the_interface": "2 Si at 1.61 Å"}, "sites": [{"relaxed_in": "r2SCAN", "place": "the interior of Si", "sort": "as an interstitial", "height_over_the_boundary_A": -14.0, "neighbours": "2 Si at 1.62 to 1.63 Å", "counts_as_the_interface": false, "energy_eV": {"r2SCAN": 0.09}}, {"relaxed_in": "r2SCAN", "place": "the interior of Si", "sort": "as an interstitial", "height_over_the_boundary_A": -12.7, "neighbours": "2 Si at 1.62 to 1.63 Å", "counts_as_the_interface": false, "energy_eV": {"r2SCAN": 0.09, "HSE06": 0.09}}, {"relaxed_in": "r2SCAN", "place": "the interface", "sort": "as an interstitial", "height_over_the_boundary_A": -2.3, "neighbours": "2 Si at 1.62 to 1.63 Å", "counts_as_the_interface": true, "energy_eV": {"r2SCAN": 0.04}, "band_offset_shift_eV": {"r2SCAN": 0.06}}, {"relaxed_in": "r2SCAN", "place": "the interface", "sort": "as an interstitial", "height_over_the_boundary_A": -1.0, "neighbours": "2 Si at 1.62 to 1.63 Å", "counts_as_the_interface": true, "energy_eV": {"r2SCAN": 0.04}, "band_offset_shift_eV": {"r2SCAN": 0.06}}, {"relaxed_in": "r2SCAN", "place": "the interface", "sort": "as an interstitial", "height_over_the_boundary_A": -0.9, "neighbours": "2 Si at 1.62 to 1.63 Å", "counts_as_the_interface": true, "energy_eV": {"r2SCAN": 0.02, "HSE06": 0.01}, "band_offset_shift_eV": {"r2SCAN": 0.06, "HSE06": 0.07}}, {"relaxed_in": "r2SCAN", "place": "the interface", "sort": "as an interstitial", "height_over_the_boundary_A": 0.5, "neighbours": "2 Si at 1.62 to 1.63 Å", "counts_as_the_interface": true, "energy_eV": {"r2SCAN": 0.0, "HSE06": 0.0}, "band_offset_shift_eV": {"r2SCAN": 0.06, "HSE06": 0.07}}, {"relaxed_in": "r2SCAN", "place": "the interior of Si₀.₅Ge₀.₅", "sort": "as an interstitial", "height_over_the_boundary_A": 13.6, "neighbours": "2 Si at 1.62 to 1.63 Å", "counts_as_the_interface": false, "energy_eV": {"r2SCAN": -0.03, "HSE06": -0.03}}], "change_in_an_electrons_potential_energy": {"about": "In r²SCAN, with the dopant on that lowest site: the median over the other atoms in slices of 4 Å, against the deep atoms of Si.", "height_over_the_boundary_A": [-26, -22, -18, -14, -10, -6, -2, 2, 6, 11, 14, 18, 22, 26], "eV": [0.01, 0.01, 0.01, 0.0, 0.0, -0.01, -0.03, 0.0, 0.02, 0.03, 0.03, 0.02, 0.02, 0.02]}, "structures": {"about": "Cartesian positions in Å, both relaxed in r²SCAN. The doped one has the lowest site at the interface, and began from PET-MAD's relaxed structure. Atoms count from 1.", "cell": [[7.6995, 0.0, 0.0], [0.0, 7.6995, 0.0], [0.0, 0.0, 55.3415]], "boundary_z": 27.25, "clean": ["Si 0.008 -0.029 0.707", "Si 3.858 3.821 0.707", "Si 3.843 0.025 0.694", "Si -0.007 3.874 0.694", "Si 1.928 0.006 2.065", "Si 5.778 3.856 2.066", "Si 5.772 -0.008 2.053", "Si 1.922 3.841 2.052", "Si 1.918 1.927 3.427", "Si 5.767 5.777 3.427", "Si 1.932 5.771 3.414", "Si 5.782 1.921 3.414", "Si 3.852 1.925 4.776", "Si 0.003 5.775 4.775", "Si 3.846 5.772 4.788", "Si -0.003 1.922 4.788", "Si 0.001 -0.004 6.144", "Si 3.850 3.846 6.144", "Si 3.849 0.001 6.142", "Si -0.001 3.851 6.142", "Si 1.925 0.000 7.505", "Si 5.775 3.850 7.505", "Si 5.774 -0.003 7.503", "Si 1.924 3.847 7.503", "Si 1.923 1.924 8.866", "Si 5.773 5.774 8.866", "Si 1.926 5.773 8.864", "Si 5.775 1.923 8.864", "Si 3.850 1.924 10.226", "Si 0.000 5.773 10.226", "Si 3.849 5.773 10.227", "Si -0.001 1.924 10.227", "Si -0.001 -0.002 11.588", "Si 3.850 3.848 11.588", "Si 3.849 -0.001 11.588", "Si 0.000 3.849 11.588", "Si 1.924 -0.001 12.949", "Si 5.774 3.849 12.949", "Si 5.774 -0.001 12.949", "Si 1.925 3.848 12.949", "Si 1.925 1.923 14.311", "Si 5.774 5.773 14.311", "Si 1.924 5.774 14.310", "Si 5.774 1.924 14.310", "Si 3.849 1.923 15.672", "Si 0.000 5.773 15.672", "Si 3.849 5.774 15.672", "Si 0.000 1.924 15.672", "Si -0.001 -0.001 17.032", "Si 3.849 3.849 17.032", "Si 3.850 -0.002 17.034", "Si 0.000 3.848 17.034", "Si 1.923 -0.001 18.394", "Si 5.773 3.849 18.393", "Si 5.775 0.000 18.395", "Si 1.925 3.849 18.395", "Si 1.925 1.923 19.755", "Si 5.775 5.773 19.755", "Si 1.924 5.775 19.757", "Si 5.774 1.925 19.757", "Si 3.849 1.922 21.118", "Si -0.001 5.772 21.118", "Si 3.851 5.778 21.116", "Si 0.001 1.928 21.116", "Si -0.003 0.002 22.472", "Si 3.847 3.852 22.472", "Si 3.852 -0.001 22.485", "Si 0.003 3.849 22.485", "Si 1.917 -0.001 23.833", "Si 5.768 3.848 23.833", "Si 5.782 0.004 23.846", "Si 1.932 3.854 23.846", "Si 1.929 1.919 25.195", "Si 5.779 5.769 25.195", "Si 1.922 5.784 25.208", "Si 5.772 1.934 25.208", "Si 3.844 1.901 26.567", "Si -0.007 5.751 26.567", "Si 3.858 5.804 26.553", "Si 0.008 1.955 26.553", "Ge -0.032 0.011 27.934", "Ge 3.818 3.860 27.934", "Si 3.875 -0.005 27.949", "Si 0.025 3.845 27.950", "Ge 1.940 -0.030 29.343", "Ge 5.789 3.819 29.343", "Si 5.756 0.026 29.358", "Si 1.906 3.877 29.358", "Ge 1.954 1.942 30.748", "Ge 5.804 5.792 30.748", "Si 1.897 5.758 30.763", "Si 5.746 1.907 30.763", "Si 3.866 1.905 32.169", "Si 0.016 5.754 32.169", "Ge 3.832 5.799 32.154", "Ge -0.018 1.949 32.154", "Ge -0.024 -0.017 33.567", "Ge 3.826 3.833 33.566", "Si 3.870 0.018 33.569", "Si 0.020 3.867 33.569", "Ge 1.945 -0.023 34.973", "Ge 5.794 3.827 34.972", "Si 5.754 0.022 34.976", "Si 1.905 3.871 34.975", "Ge 1.948 1.946 36.379", "Ge 5.797 5.796 36.379", "Si 1.903 5.756 36.381", "Si 5.753 1.907 36.381", "Si 3.869 1.906 37.788", "Si 0.018 5.756 37.787", "Ge 3.828 5.797 37.785", "Ge -0.021 1.948 37.785", "Ge -0.023 -0.020 39.192", "Ge 3.827 3.830 39.192", "Si 3.869 0.020 39.192", "Si 0.019 3.870 39.192", "Ge 1.945 -0.021 40.598", "Ge 5.796 3.829 40.598", "Si 5.754 0.021 40.598", "Si 1.904 3.871 40.598", "Ge 1.945 1.948 42.004", "Ge 5.796 5.797 42.004", "Si 1.904 5.756 42.004", "Si 5.754 1.906 42.004", "Si 3.869 1.907 43.410", "Si 0.019 5.756 43.410", "Ge 3.827 5.797 43.410", "Ge -0.023 1.947 43.411", "Ge -0.022 -0.021 44.818", "Ge 3.828 3.829 44.817", "Si 3.868 0.021 44.815", "Si 0.018 3.871 44.815", "Ge 1.948 -0.020 46.224", "Ge 5.796 3.830 46.224", "Si 5.752 0.021 46.221", "Si 1.903 3.870 46.221", "Ge 1.945 1.949 47.629", "Ge 5.793 5.799 47.630", "Si 1.904 5.755 47.627", "Si 5.754 1.905 47.627", "Si 3.870 1.909 49.033", "Si 0.019 5.759 49.032", "Ge 3.825 5.792 49.036", "Ge -0.024 1.943 49.036", "Ge -0.018 -0.023 50.448", "Ge 3.832 3.826 50.448", "Si 3.865 0.022 50.433", "Si 0.016 3.872 50.433", "Ge 1.954 -0.016 51.854", "Ge 5.804 3.833 51.854", "Si 5.746 0.018 51.839", "Si 1.897 3.869 51.839", "Ge 1.939 1.957 53.259", "Ge 5.790 5.806 53.259", "Si 1.906 5.749 53.245", "Si 5.756 1.899 53.244", "Si 3.875 1.930 54.652", "Si 0.025 5.780 54.653", "Ge 3.818 5.765 54.668", "Ge -0.032 1.915 54.668"], "doped": ["Si 0.046 0.015 0.575", "Si 3.896 3.865 0.576", "Si 3.881 0.069 0.562", "Si 0.031 3.918 0.562", "Si 1.966 0.058 1.931", "Si 5.816 3.908 1.931", "Si 5.810 0.043 1.918", "Si 1.960 3.893 1.918", "Si 1.955 1.981 3.290", "Si 5.805 5.831 3.290", "Si 1.970 5.825 3.277", "Si 5.820 1.975 3.277", "Si 3.890 1.987 4.635", "Si 0.041 5.837 4.635", "Si 3.884 5.834 4.648", "Si 0.035 1.985 4.648", "Si 0.039 0.061 6.001", "Si 3.888 3.910 6.001", "Si 3.886 0.067 5.999", "Si 0.036 3.916 5.999", "Si 1.963 0.073 7.359", "Si 5.812 3.923 7.360", "Si 5.812 0.071 7.358", "Si 1.962 3.920 7.358", "Si 1.961 2.000 8.718", "Si 5.811 5.850 8.718", "Si 1.964 5.849 8.716", "Si 5.813 1.999 8.716", "Si 3.888 2.007 10.075", "Si 0.038 5.858 10.073", "Si 3.887 5.857 10.077", "Si 0.037 2.007 10.076", "Si 0.038 0.085 11.434", "Si 3.887 3.935 11.434", "Si 3.887 0.085 11.435", "Si 0.037 3.936 11.432", "Si 1.962 0.093 12.793", "Si 5.813 3.944 12.792", "Si 5.813 0.093 12.793", "Si 1.961 3.944 12.792", "Si 1.961 2.022 14.150", "Si 5.813 5.870 14.151", "Si 1.962 5.871 14.152", "Si 5.814 2.022 14.150", "Si 3.887 2.032 15.505", "Si 0.037 5.877 15.512", "Si 3.887 5.880 15.508", "Si 0.037 2.029 15.511", "Si 0.037 0.107 16.869", "Si 3.887 3.957 16.866", "Si 3.888 0.111 16.862", "Si 0.038 3.955 16.872", "Si 1.966 0.117 18.222", "Si 5.808 3.963 18.227", "Si 5.809 0.117 18.225", "Si 1.966 3.964 18.229", "Si 1.966 2.039 19.586", "Si 5.806 5.893 19.580", "Si 1.969 5.896 19.581", "Si 5.809 2.042 19.589", "Si 3.886 2.036 20.955", "Si 0.037 5.915 20.924", "Si 3.888 5.894 20.950", "Si 0.039 2.057 20.940", "Si 0.034 0.133 22.293", "Si 3.885 3.967 22.307", "Si 3.890 0.113 22.323", "Si 0.043 4.000 22.278", "Si 1.947 0.124 23.662", "Si 5.829 3.992 23.639", "Si 5.826 0.132 23.675", "Si 1.949 3.994 23.657", "Si 1.928 2.060 25.002", "Si 5.835 5.896 25.026", "Si 1.939 5.910 25.042", "Si 5.844 2.081 25.010", "Si 3.879 2.336 26.272", "Si 0.029 5.811 26.425", "Si 3.895 6.013 26.342", "Si 0.043 2.012 26.426", "Ge 0.004 0.037 27.820", "Ge 3.849 4.147 27.768", "Si 3.920 -0.192 28.084", "Si 0.058 3.896 27.814", "Ge 1.913 -0.155 29.322", "Ge 5.807 3.805 29.188", "Si 5.866 -0.104 29.353", "Si 1.951 3.875 29.209", "Ge 2.011 1.909 30.595", "Ge 5.894 5.678 30.723", "Si 1.891 5.660 30.732", "Si 5.774 1.872 30.622", "Si 3.905 1.877 32.047", "Si 0.059 5.665 32.167", "Ge 3.872 5.757 32.060", "Ge 0.027 1.935 32.009", "Ge 0.015 -0.031 33.450", "Ge 3.863 3.791 33.469", "Si 3.908 -0.009 33.455", "Si 0.062 3.782 33.523", "Ge 1.983 -0.046 34.861", "Ge 5.820 3.777 34.891", "Si 5.794 -0.001 34.863", "Si 1.957 3.820 34.897", "Ge 1.997 1.903 36.295", "Ge 5.838 5.769 36.265", "Si 1.943 5.730 36.271", "Si 5.784 1.865 36.295", "Si 3.910 1.872 37.705", "Si 0.058 5.734 37.677", "Ge 3.869 5.779 37.674", "Ge 0.018 1.921 37.685", "Ge 0.016 -0.044 39.088", "Ge 3.867 3.813 39.084", "Si 3.909 -0.010 39.100", "Si 0.059 3.851 39.083", "Ge 1.982 -0.038 40.496", "Ge 5.835 3.818 40.489", "Si 5.796 0.003 40.497", "Si 1.944 3.859 40.489", "Ge 1.985 1.937 41.893", "Ge 5.837 5.783 41.900", "Si 1.942 5.742 41.899", "Si 5.794 1.896 41.894", "Si 3.908 1.904 43.297", "Si 0.059 5.751 43.304", "Ge 3.866 5.793 43.301", "Ge 0.017 1.945 43.298", "Ge 0.017 -0.020 44.704", "Ge 3.867 3.827 44.705", "Si 3.907 0.021 44.701", "Si 0.058 3.868 44.705", "Ge 1.986 -0.011 46.108", "Ge 5.835 3.837 46.109", "Si 5.792 0.028 46.105", "Si 1.943 3.877 46.107", "Ge 1.983 1.958 47.513", "Ge 5.833 5.809 47.512", "Si 1.943 5.765 47.509", "Si 5.793 1.915 47.510", "Si 3.908 1.927 48.914", "Si 0.059 5.778 48.912", "Ge 3.864 5.812 48.916", "Ge 0.014 1.962 48.916", "Ge 0.020 -0.002 50.326", "Ge 3.870 3.848 50.326", "Si 3.904 0.043 50.312", "Si 0.054 3.893 50.311", "Ge 1.992 0.014 51.729", "Ge 5.842 3.864 51.729", "Si 5.785 0.048 51.715", "Si 1.935 3.898 51.714", "Ge 1.978 1.989 53.132", "Ge 5.828 5.838 53.133", "Si 1.945 5.781 53.118", "Si 5.794 1.932 53.117", "Si 3.914 1.972 54.523", "Si 0.064 5.821 54.523", "Ge 3.856 5.806 54.539", "Ge 0.006 1.957 54.538", "O 3.915 1.345 27.561"]}, "notes_on_the_results": {"warnings": ["The lowest site is interstitial or distorted, so its shift may be mostly its own dipole's, which a like site that points the other way would reverse."]}, "run_times": ["r²SCAN relaxation in our DFT code, 39 runs (160 to 321 atoms): 76 to 999 s each on 16 vCPUs (AMD EPYC, Intel Xeon).", "search of the dopant's sites with the learned potential PET-MAD (160 atoms): 369 s on 16 vCPUs (Intel Xeon).", "r²SCAN single point in our DFT code, 18 runs (160 to 161 atoms): 31 to 570 s each on 16 vCPUs (AMD EPYC, Intel Xeon).", "HSE06 single point in our DFT code, 5 runs (160 to 161 atoms): 141 to 199 s each on 32 vCPUs (AMD EPYC).", "HSE06 single point in our DFT code, 5 runs (160 to 161 atoms): 97 to 165 s each on 16 vCPUs (AMD EPYC).", "r²SCAN single point in our DFT code, 4 runs (320 to 321 atoms): 284 to 415 s each on 32 vCPUs (AMD EPYC).", "r²SCAN band edges of a bulk crystal in our DFT code, 4 runs (2 to 8 atoms): 4 to 14 s each on 16 vCPUs (AMD EPYC).", "HSE06 band edges of a bulk crystal in our DFT code, 2 runs (2 to 8 atoms): 6 to 22 s each on 16 vCPUs (AMD EPYC)."]}